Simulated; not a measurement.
{"formula": "BaYb2CuO5", "space_group": "Pnma", "property": "relaxed structure and ground state", "method": {"name": "BLYP", "program": "dft", "in_general": "The crystal is relaxed with density functional theory in a plane-wave PAW code, using BLYP, a GGA functional, with spin. DFT starts from a learned potential's guess (PET-MAD or PET-OMat) where that lies near the starting structure, and from the starting structure too where the guess goes far. A few collinear magnetic orders are tried wherever a moment survives, and the relaxation keeps the starting symmetry unless such an order lowers it. All this is at 0 K, for perfectly ordered crystals, without zero-point energy, spin–orbit coupling, a Hubbard U or long-range dispersion forces.", "caveats": ["The ground state's runs didn't search the filling of the open d or f shell, so a state of lower energy, perhaps with a gap, may have been missed."]}, "notes": ["Yb's 4f electrons are in the valence. Functionals often place such levels poorly, and we haven't tested BLYP on them."], "values": {"volume_Å3_per_atom": 14.4, "density_g_per_cm3": 8.03, "formation_energy_eV_per_atom": -2.447, "band_gap_eV": 0.0, "magnetic_order": "ferrimagnetic", "net_spin_moment_μB_per_formula_unit": 1.0, "largest_atomic_spin_moment_μB": 0.7}, "structure": {"cell": {"a": 12.271, "b": 5.7, "c": 7.412}, "sites": [["Ba", "4c", 0.097, 0.25, 0.0606], ["Yb", "4c", 0.2165, 0.25, 0.6061], ["Yb", "4c", 0.4289, 0.25, 0.8892], ["Cu", "4c", 0.3377, 0.25, 0.2681], ["O", "4c", 0.4044, 0.25, 0.5861], ["O", "8d", 0.0721, 0.5089, 0.6537], ["O", "8d", 0.2325, 0.0073, 0.3482]], "relaxed_in": "BLYP", "starting_structure": "a measured one from the Crystallography Open Database", "before_relaxation": {"space_group": "Pnma", "cell": {"a": 12.065, "b": 5.615, "c": 7.057}, "sites": [["Ba", "4c", 0.0952, 0.25, 0.0708], ["Yb", "4c", 0.2116, 0.25, 0.6176], ["Yb", "4c", 0.4262, 0.25, 0.8972], ["Cu", "4c", 0.3406, 0.25, 0.2874], ["O", "4c", 0.3989, 0.25, 0.5847], ["O", "8d", 0.0671, 0.5065, 0.6649], ["O", "8d", 0.2279, 0.0025, 0.3594]]}}, "measured": ["Measured at an unlisted temperature: a = 12.065 Å, b = 5.615 Å and c = 7.057 Å (Salinas-Sanchez et al., Journal of Solid State Chemistry, 1992; COD 1006056). The relaxed volume is 8.4% larger. In the measured cell, the relaxed fractional coordinates put every atom within 0.15 Å of its measured place. One O atom's nearest neighbours in the measured crystal include Cu at 2.21 Å, and in the relaxed one those two lie 2.50 Å apart."], "notes_on_the_results": {"notes": ["Relaxed BaYb₂CuO₅: space group Pnma, 36 atoms in the primitive cell, 14.40 Å³ per atom, 8.03 g/cm³", "Neighbours: Ba has 11 O at 2.60 to 3.37 Å and 2 Cu at 3.33 and 3.43 Å. Yb1 has 7 O at 2.31 to 2.40 Å. Yb2 has 7 O at 2.27 to 2.48 Å and 1 Cu at 3.02 Å. Cu has 5 O (2 at 1.96, 2 at 1.98 and 1 at 2.50 Å) and 2 Yb at 2.91 and 3.02 Å [distorted CuO₅ square pyramid]. O1 has 2 Yb at 2.27 and 2.31 Å, 1 Cu at 2.50 Å and 3 Ba (1 at 2.60 and 2 at 2.86 Å). O2 and O3 have 1 Cu at 1.96 to 1.98 Å, 3 Yb at 2.32 to 2.48 Å and 2 Ba at 3.00 to 3.37 Å. The shortest Yb–Yb distance is 3.35 Å, Ba–Yb 3.67 Å and Ba–Ba 3.82 Å.", "Formation energy: −2.447 eV per atom, from bcc Ba (space group Im-3m), fcc Yb (space group Fm-3m), fcc Cu (space group Fm-3m) and O₂ molecules.", "Magnetism: undecided, since the lowest states are too close to rank with confidence. One has a net moment of 0.2 μB per formula unit, and the results here are for another, which is ferrimagnetic, with a net moment of 1.00 μB per formula unit (μ₀M = 0.090 T). The moments within atomic spheres, whose radii are about 0.4 of each atom's shortest bond and so grow with it, are Yb1 0.70, Yb2 0.63, Cu −0.28, O1 0.04 μB.", "This is the lowest state found from 50 collinear starts. On the structure relaxed from parallel spins, rougher runs with fewer k-points give the states these energies in meV per Yb, by the share of pairs that are opposed: this order (none of Cu–Cu at 5.15 Å, none of Yb1–Yb2 at 3.35 Å, none of Yb1–Yb1 at 6.23 Å and all of Cu–Yb1 at 2.91 Å), 0; none of Cu–Cu at 5.15 Å, half of Yb1–Yb2 at 3.35 Å, all of Yb1–Yb1 at 6.23 Å and half of Cu–Yb1 at 2.91 Å, +1.9; all of Cu–Cu at 5.15 Å, half of Yb1–Yb2 at 3.35 Å, none of Yb1–Yb1 at 6.23 Å and half of Cu–Yb1 at 2.91 Å, +2.9. Some spins of a parallel start turned over by themselves, so there is no relaxed parallel state to compare with. The list leaves out further states, from +3.0 up.", "Band gap (BLYP): none, or under 0.05 eV, as the valence and conduction bands touch or nearly do. The density of states at the Fermi level, averaged over about 0.1 eV, is 1.13 per eV per atom. Its spin polarisation is 98%, in favour of the minority spin. It is a half-metal: the majority spin has a gap of 0.37 eV, with the Fermi level 0.32 eV above the gap's lower edge."]}, "run_times": {"this_calculation": ["The learned potential PET-MAD, first guess at the structure, which DFT may not use (36 atoms): 11 s on 4 vCPUs (Intel Xeon).", "BLYP single point, 39 runs (spin-polarised): from 82 s (36 atoms, 16 k-points) to 15 min (36 atoms, 36 k-points, light settings) on 16 vCPUs, summing to 4.0 h.", "BLYP single point, 14 runs (36 atoms, 36 k-points, light settings): from 54 s to 17 min (spin-polarised) on 4 vCPUs, summing to 2.2 h.", "BLYP single point, 2 runs (spin-polarised): 7.9 min (72 atoms, 24 k-points, light settings) and 60 min (36 atoms, 180 k-points) on 32 vCPUs (Intel Xeon).", "BLYP relaxation (36 atoms, 105 k-points, spin-polarised, 8 steps): 18 min on 16 vCPUs (Intel Xeon).", "BLYP relaxation (36 atoms, 180 k-points, spin-polarised, 2 steps): 67 min on 32 vCPUs (Intel Xeon).", "BLYP single point, with its SCF unconverged (36 atoms, 36 k-points, spin-polarised, light settings): 10 min on 4 vCPUs (AMD EPYC).", "BLYP single point, with its SCF unconverged (36 atoms, 180 k-points, spin-polarised): 14 min on 16 vCPUs (AMD EPYC).", "BLYP relaxation, with its SCF unconverged (36 atoms, 180 k-points, spin-polarised): 11 min on 16 vCPUs (Intel Xeon).", "BLYP single point with band energies, 3 runs (36 atoms, 180 k-points, spin-polarised): from 4.8 min (bands at 29 k-points) to 6.9 min (bands at 108 k-points) on 16 vCPUs (Intel Xeon), summing to 17 min.", "Together these used 162 vCPU-hours."]}}